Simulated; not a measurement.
{"formula": "TlFe2PdCl8", "space_group": "C2/m", "property": "a calculation that gave no result", "of": {"calculation": "a fit to the energies of spin orders", "settings": {"transition": "Néel"}}, "method": {"name": "a fit to the energies of spin orders, for the crystal as relaxed in r²SCAN+U+rVV10 (U = 2.5 eV on Fe)", "program": "The DFT code for the ground state"}, "notes": ["The remaining notes are on the crystal's structure and ground state.", "r²SCAN+U+rVV10 can choose the wrong magnetic order, or give one to a crystal that really has none."], "caution": "The crystal's structure or ground state is in some doubt; see the notes after the results.", "structure": {"cell": {"a": 12.613, "b": 6.67, "c": 8.045, "beta": 111.33}, "sites": [["Tl", "2a", 0, 0, 0], ["Fe", "4i", 0.1933, 0, 0.6635], ["Pd", "2d", 0, 0.5, 0.5], ["Cl", "4i", 0.1867, 0, 0.3874], ["Cl", "4i", 0.3693, 0, 0.8512], ["Cl", "8j", 0.0969, 0.2548, 0.7253]], "relaxed_in": "r²SCAN+U+rVV10 (U = 2.5 eV on Fe)", "starting_structure": "a calculated one from the Alexandria database"}, "ground_state": {"method": "r²SCAN+U+rVV10", "program": "dft", "energy_above_hull_meV_per_atom": 104, "magnetic_order": "antiferromagnetic"}, "notes_on_the_results": {"notes": ["The calculation in r²SCAN+U+rVV10 (U = 2.5 eV on Fe) gave no ordering temperature. The couplings were to be fitted to the energies of collinear orders. 15 runs were made, in cells of up to 24 atoms, of which 7 are left out, for moments that changed their sizes or directions. The k-meshes have 30 to 60 points. That leaves too few to fix the couplings, so there are no values. Spins that turn over or change size with their order don't follow a Heisenberg model.", "The remaining notes are on the crystal's structure and ground state.", "The crystal has moments on Pd, which has no U, and in our tests on such compounds the gap in r²SCAN+U+rVV10 was typically a third of HSE06's."]}, "run_times": {"this_calculation": ["r²SCAN+U+rVV10 single point, 15 runs (spin-polarised): from 13 s (12 atoms, 60 k-points) to 48 s (24 atoms, 36 k-points) on 16 vCPUs (Intel Xeon), summing to 6.3 min."]}}